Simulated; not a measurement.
{"formula": "Pr2SiO4(CN2)", "space_group": "P-1", "property": "quasiparticle band gap", "method": {"name": "G₀W₀ from r²SCAN, without phonons or spin–orbit coupling", "program": "our DFT code", "known_error": "In our tests on five crystals with 4f electrons in the core, to which it gave 4 to 7 eV, G₀W₀ from r²SCAN lay 0.4 to 2.2 eV above the measured gap, mostly an edge of absorption, which real 4f levels can lower."}, "notes": ["The 4f electrons of Pr are held in the core, so this is the gap between the other bands, and any 4f level inside it is missed. There is no harder PAW file with that core, so every run has the usual one for Pr.", "Excitons absorb light below this gap: by some tens of meV in a covalent semiconductor, by up to several tenths of an eV in an oxide, and by 1 to 4 eV where molecular ions or separate groups, such as NO₂⁻ or VO₄³⁻, hold them.", "Our DFT code gives the quasiparticle levels, and our own scripts extrapolate them in plane waves and k-points and interpolate them onto a denser mesh of k-points.", "Coordinates of k are in the reciprocal axes of the conventional cell.", "The remaining notes are on the crystal's structure and ground state.", "Pr is calculated as trivalent, with its 4f electrons held in the core, so their moment and levels are left out. Its PAW file is pslibrary's, regenerated with an added f projector that was set by agreement with VASP.", "Pr's filled 4f level can really lie above the anions' bands, and narrow the gap greatly. Pr₂O₃'s measured optical gap is 3.9 eV (quoted by Boust et al., arXiv:2110.00400), while in our test HSE06 gave 5.3 with Pr's 4f shell frozen."], "caution": "Some of these results are doubtful; see the notes after them.", "values": {"band_gap_eV": 6.27, "gap_type": "indirect, but nearly direct", "valence_top_at": "zone-boundary point k = (0.5, 0.5, 0.5)", "conduction_bottom_at": "near k = (0.43, 0.3, 0.55)", "least_direct_gap_eV": 6.29, "least_direct_gap_at": "near k = (0.48, 0.36, 0.54)", "numerical_error_eV": 0.09, "quasiparticle_weight_at_valence_top": 0.79, "quasiparticle_weight_at_conduction_bottom": 0.84, "gap_between_the_same_states_in_r²SCAN_eV": 4.26, "gap_between_the_same_states_with_bare_exchange_eV": 12.3}, "structure": {"cell": {"a": 6.485, "b": 6.746, "c": 6.784, "alpha": 86.23, "beta": 72.9, "gamma": 74.18}, "sites": [["Pr", "2i", 0.0455, 0.1786, 0.2149], ["Pr", "2i", 0.4362, 0.2637, 0.6696], ["Si", "2i", 0.457, 0.7988, 0.8126], ["C", "2i", 0.0637, 0.6786, 0.3052], ["O", "2i", 0.2252, 0.9836, 0.8852], ["O", "2i", 0.3632, 0.1111, 0.372], ["O", "2i", 0.3866, 0.6333, 0.697], ["O", "2i", 0.4116, 0.2728, 0.0182], ["N", "2i", 0.0217, 0.4334, 0.76], ["N", "2i", 0.1407, 0.7979, 0.3735]], "relaxed_in": "r²SCAN", "starting_structure": "a calculated one from the Materials Project"}, "ground_state": {"method": "r²SCAN", "program": "our DFT code", "energy_above_hull_meV_per_atom": 0, "band_gap_eV": 4.26, "magnetic_order_without_4f_moments": "none"}, "notes_on_the_results": {"notes": ["Those differ slightly, which adds to the error of any difference between the runs, and can by itself fail a check.", "At their nearest, the two edges' k-points lie 0.20 Å⁻¹ apart.", "Other k-points, in another valley or along a flat band, lie so near an edge in energy that whether the gap is direct is too close to tell. Taken at face value, the valence band is 0.03 eV lower at a point near k = (0.52, −0.28, 0.36) than at the zone-boundary point k = (0.5, 0.5, 0.5).", "On 27 k-points, with the screening and the empty bands cut off at 100 eV, G₀W₀'s gap is an unconverged 5.91 eV. Extrapolating the mesh, from 12 and 27 points, changes that by 0.00 eV. Extrapolating the basis, by runs with harder PAW files and cutoffs of up to 260 eV on a coarser mesh, and by a remainder that is fitted to higher cutoffs in small cells, changes it by +0.36 eV. An edge lies between the mesh's points, where the correction is interpolated. The numerical error is about ±0.09 eV, mostly from the basis."]}, "run_times": {"this_property": ["Our DFT code, G₀W₀@r²SCAN quasiparticle energies with their ground state, 2 runs (20 atoms, 684 bands, 100 eV screening cutoff): 20 s (12 k-points) and 31 s (3×3×3 k-mesh) on 16 vCPUs (AMD EPYC).", "Our DFT code, G₀W₀@r²SCAN quasiparticle energies with their ground state (20 atoms, 2 k-points, 684 bands, 100 eV screening cutoff): 22 s on 4 vCPUs (Intel Xeon).", "Our DFT code, G₀W₀@r²SCAN quasiparticle energies with their ground state, 2 runs (20 atoms, 2 k-points): 2.6 min (731 bands, 105 eV screening cutoff) and 19 min (1,377 bands, 165 eV screening cutoff) on 4 vCPUs (Intel Xeon).", "Our DFT code, G₀W₀@r²SCAN quasiparticle energies with their ground state (20 atoms, 2 k-points, 2,662 bands, 260 eV screening cutoff): 5.4 min on 16 vCPUs (AMD EPYC).", "Our DFT code, r²SCAN single point with band energies (20 atoms, 36 k-points, bands at 17 k-points): 5 s on 16 vCPUs (AMD EPYC).", "Together these used 3.2 vCPU-hours."]}}